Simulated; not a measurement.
{"title": "Selective deposition: a molecule's loss from a full layer of Hthd [2,2,6,6-tetramethyl-3,5-heptanedione (enol)] on amorphous Si₃N₄ with 4.3 NH₂ and 4.3 NH per nm², by heat", "notation": "A star marks what is bound to the surface. Where an atom or a bond is called the face's, it may be the layer's.", "scope": "Only a few sorts of loss were searched, and “the by-product” is whatever leaves the layer. The molecule's going back as it came isn't among them. A step that takes a proton of the face's was tried only for a molecule with one nearby. No other isomer of what leaves was searched.", "series": [{"series": "Selective deposition: a molecule's loss from a layer of Hthd [2,2,6,6-tetramethyl-3,5-heptanedione (enol)] on each surface, by heat", "what_changes": "the surface"}, {"series": "Selective deposition: a molecule's loss from a layer of each inhibitor on amorphous Si₃N₄ with 4.3 NH₂ and 4.3 NH per nm², by heat", "what_changes": "the inhibitor"}], "method": {"slab": "The slab was cut from a glass that learned NEP potentials quenched from the melt, and that r²SCAN+rVV10 relaxed to zero stress. Its lower part is held, and the cut bonds there are capped with H. The learned PET-MAD-S 1.6 annealed both the glass and the slab's top, and r²SCAN+rVV10 then chose among several forms. It carries a layer of C₁₁H₁₉O₂ from Hthd, held by O–Si bonds, in place of some of the face's NH₂ (Hthd + NH₂* → C₁₁H₁₉O₂* + NH₃), with 2 in the cell, or 1.7 per nm². Learned potentials proposed that packing, and it's full by our own criterion. For each sort of loss up to three molecules were tried, from the half that the potential finds better held (or the nearest pairs, for a disulfide), and the easiest is given. A weaker one may go sooner, and the last ones later. For this record DFT relaxed all but the 39 held atoms of the slab's 163 (Si₃₁C₂₂H₆₂N₄₄O₄), in a periodic cell of 10.73 by 10.87 Å at 87° (1.16 nm²) that is 30 Å high.", "dft": "Plane-wave PAW DFT, with a cutoff of 540 eV (around which the plane waves fade out), the Γ point alone, Gaussian smearing of 0.01 eV and a dipole correction. Each gas is one molecule in a box, at the same cutoff. Structures were converged on r²SCAN+rVV10's own forces, to 0.03 eV/Å unless a doubt says otherwise, by our optimiser, in which a learned potential only chooses the next point. Each energy is then a single point with a search for lower electronic states, magnetic ones included. The values in HSE06-D3(BJ), optB88-vdW, rev-vdW-DF2 and ωB97M-V are such single points on r²SCAN+rVV10's structures, and not those methods' own minima or saddles.", "search_for_reactions": "The sorts of reaction were chosen by rule, from the molecule's groups and the face's sites. Each was searched with the potential PET-MAD (PET-MAD-S 1.6, learned from r²SCAN without spin), with D3(BJ) added, from many conformers at a few sites of each kind, by climbing from half-made bonds and by driving them. DFT followed the likeliest paths of the likeliest sorts, going by their tops and by how firmly their products are held. A product is its own path's, and a lower one may lie at another site. No barrier was searched for between the layer and a path's own start. A lower path, or another reaction altogether, may exist.", "warnings": "The optimiser's points go through the program's interface for dynamics, which can warn of a trajectory's energy whenever the search jumps to an unrelated structure. A real change of electronic state at a given structure shows against its single point, and is then listed as a doubt.", "states": "All of these are r²SCAN+rVV10's, unless a key names another method. An atom's number is its place in the cell, and a bonded neighbour is any atom within about 1.3 times the sum of the covalent radii, which at a saddle can be a mere contact. Energies count from the surface before the step, with any arriving gas far away. A slab's gap and edges are those of the whole thin slab at its k-points, surface states and underside included, so they aren't the material's own. Where a molecule has no bound empty level, its LUMO is a state of its box. The dipole is the whole cell's, and is positive where its positive end is on top. Positions are those of the molecule and the atoms that hold it, with the vacuum along +z."}, "known_errors": ["This method's transition states missed our check against measurements: r²SCAN+rVV10 put 18 of 19, mostly of small molecules on silicon and metals, lower against the gas than experiments do, and was off by 0.38 eV on average (76% of their mean size, or 3.7 decades in a rate at 250 °C), and rev-vdW-DF2 by 0.30 eV (59%). A second check judged r²SCAN+rVV10's mean errors by pass marks that we fixed beforehand. Its measurements are mostly of small molecules, and its desorptions mostly of weakly bound ones, near 200 K. The 55 free-energy barriers to desorption from metals were 22% off, mostly too high, which passes, but is no better than guessing one value for all (rev-vdW-DF2 was 30% off, mostly too low, and misses). Without Au and Ag r²SCAN+rVV10's error is 32%, which would miss. The 31 on bare oxides and graphite were 18% off, which passes (rev-vdW-DF2 was 29% off, and misses). The 20 prefactors of desorption were 1.5 decades off, mostly too high, which only just passes, but is no better than guessing one value for all. The 16 free-energy barriers to a first reaction on metals were 26% off, mostly too low, which misses (rev-vdW-DF2 was 26% off, mostly too low, and misses). The 14 free-energy barriers to a layer's decomposition on metals were 51% off, mostly too high, which misses, and is no better than guessing one value for all (rev-vdW-DF2 was 50% off, and misses). The worst was four times too high, in a perfect layer that left its fragments no free site, and 3 more layers gave no value. The 10 chances that a precursor reacts at a collision were 4.2 decades off, too high in 8, which misses, and is no better than guessing one value for all (rev-vdW-DF2 was 4.0 decades off, too high in 8, and misses). About half of those references are our estimates from the dose that saturates a face, whereas the calculation is for its best site. The 12 chances that H₂ or CH₄ reacts at a collision with a metal were 1.6 decades off, too high in 12, which passes (rev-vdW-DF2 was 1.0 decades off, too high in 10, and passes). The 43 full layers' densities were 27% off, which misses. On metals the outcome was right for 42 of 43 molecules that react on heating, and 18 of 27 that leave whole, which misses. Another 5 of its slowest cases hadn't ended. No rate was checked for a precursor of Mo, Ru or Hf, on a native oxide, or for any precursor on a layer.", "Outside the rates, energies are electronic ones, extrapolated to no smearing, with no zero-point, thermal or entropy terms and no spin–orbit coupling. They hold for this slab and coverage, and the slab's size wasn't varied for this case.", "The layer is one small, perfect patch, and its neighbours' rearranging adds noise to every energy. A molecule beside a gap, a step or an earlier loss may go much sooner. One that has made further bonds to the face or to its neighbours, which this layer leaves out, may go much later.", "These are calculated steps on ideal slabs, and no forecast of whether or where a film grows, even where the methods agree. A rule that we built on such steps called 22 of 50 published cases of selective deposition rightly (44%), where always saying “no selectivity” gets 25.", "The Si₃N₄ slab isn't in its lowest form. The values here count from the slab as it was prepared, unless they say otherwise."], "doubts": ["This is one patch of 1.2 nm² of one glass, whose sites differ from each other and from other patches'. Its top has tetrahedra that share an edge, which may be unusually reactive."], "reactions": [{"sort": "leaving with a proton of the face's", "equation": "C₁₁H₁₉O₂* + H* → Hthd", "reacting_bonds": {"where_the_path's_search_began": "with the proton of an NH₂ bonded to one Si, for the first molecule that was tried", "bonds_to_form": ["H92–O105", "N91–Si71"], "bonds_to_break": ["N91–H92", "O108–Si71"]}, "outcome": "No saddle was found. The atoms were dragged into the product's bonding, and fell out of it when they were let go. So as far as it was followed, the step needs only the rise to the products apart. The rest of the way to the gas wasn't calculated.", "doubts": ["Some of these results are doubtful; see the notes after them."], "values": [{"quantity": "reaction energy with the by-product in the gas, from the surface before it", "eV": {"r²SCAN+rVV10": 3.96, "HSE06-D3(BJ)": 4.0, "optB88-vdW": 4.15, "rev-vdW-DF2": 3.6, "ωB97M-V": 4.27}, "agreement": "The slab's 5 methods with dispersion agree on the sign, and span 0.67 eV, or 17% of r²SCAN+rVV10's value."}], "states": [{"state": "the path's start", "is": "a minimum", "energy_eV": 0.0, "lengths_Å": {"H92–O105": 1.9, "N91–Si71": 3.5, "N91–H92": 1.02, "O108–Si71": 1.67}}, {"state": "the path's end", "is": "no minimum, but the point to which the atoms were dragged", "energy_eV": 3.8, "lengths_Å": {"H92–O105": 1.03, "N91–Si71": 1.81, "N91–H92": 5.37, "O108–Si71": 6.38}}, {"state": "the surface after the step", "is": "a minimum", "lengths_Å": {"N91–Si71": 1.81}, "bonded_neighbours_Å": {"Si71": "N58 1.74, N66 1.75, N91 1.81, N70 1.81, Si61 2.56", "N91": "H93 1.02, Si71 1.81, Si61 1.83"}, "bader_charges_e": {"Si71": 3.13, "N91": -1.9}, "gap_eV": {"r²SCAN+rVV10": 2.48, "HSE06-D3(BJ)": 3.53}, "band_edges_from_the_vacuum_eV": {"r²SCAN+rVV10": {"highest_filled": -4.51, "lowest_empty": -2.03}, "HSE06-D3(BJ)": {"highest_filled": -5.12, "lowest_empty": -1.59}}, "dipole_e_Å": 0.51}, {"state": "the leaving gas", "is": "a molecule of C₁₁H₂₀O₂", "lengths_Å": {"H92–O105": 1.03}, "bonded_neighbours_Å": {"H92": "O105 1.03", "O105": "H92 1.03, C104 1.32", "O108": "C107 1.25"}, "bader_charges_e": {"H92": 0.65, "O105": -1.2, "O108": -1.2}, "homo_lumo_gap_eV": {"r²SCAN+rVV10": 4.04, "HSE06-D3(BJ)": 4.93}}], "positions_Å": {"the surface after the step": "N58 -0.17 1.30 11.90; Si61 -1.07 2.68 12.30; N66 2.21 2.79 12.63; N70 2.20 0.13 13.30; Si71 1.07 1.53 13.09; N91 -0.30 2.37 13.93; H93 -0.11 3.15 14.56"}, "notes_on_the_results": {"doubts": ["In the path's start the molecule comes within 2.9 Å of its periodic image, so the values are those of a crowded layer."]}}], "rates": {"about": "Rates are by transition-state theory, from each named method's energies on r²SCAN+rVV10's structures, with a value for each temperature. The spread is the range of the methods' logarithms. rev-vdW-DF2 and optB88-vdW are close kin, so their agreement shows little. Gases are ideal, with their translation, rigid rotation, symmetry number and spin. Calculated vibrations are r²SCAN+rVV10's harmonic ones, of the whole molecule and of the surface's light atoms that it engages. A small imaginary one counts as real, and any under 50 cm⁻¹ is raised to that. Every site is taken to cover 0.2 nm², to match the calculated one, to ignore its neighbours and to trap each molecule that strikes it while it's empty. Desorption follows from that by detailed balance. “At once” marks a constant over kT/h, about 10¹³ s⁻¹, where this theory fails and no spread is given. A reaction's rate is how fast an unreacted site is converted for good, if that were its only reaction. A layer's group that leaves as a molecule counts as lost only once it's in the gas. Tunnelling, other conformers and a weakly bound molecule's free gliding are left out, so the spread isn't the whole error. These are single steps on an ideal face, and not rates of growth.", "celsius": [150, 250, 350, 450], "reactions": [{"equation": "C₁₁H₁₉O₂* + H* → Hthd", "note": "Its energy rises all the way to its products, with no transition state.", "vibrations": "calculated", "log10_rate_per_site_per_second": {"r²SCAN+rVV10": [-26.9, -18.2, -12.3, -8.0], "rev-vdW-DF2": [-22.7, -14.8, -9.4, -5.6], "optB88-vdW": [-29.2, -20.0, -13.8, -9.4], "HSE06-D3(BJ)": [-27.4, -18.5, -12.6, -8.3], "ωB97M-V": [-30.6, -21.2, -14.8, -10.2], "spread": [7.9, 6.4, 5.4, 4.6]}}]}, "run_times": ["r²SCAN+rVV10 relaxation, with the learned potential PET-MAD choosing the steps, 2 runs (130 to 163 atoms): 36 to 40 s each on 16 vCPUs (AMD EPYC).", "r²SCAN+rVV10 single point, with a search for lower electronic states, 4 runs (130 to 163 atoms): 45 to 168 s each on 16 vCPUs (AMD EPYC, Intel Xeon).", "search for the step's paths with the learned potential PET-MAD and D3(BJ) (163 atoms): 6,931 s on 32 vCPUs (AMD EPYC).", "r²SCAN+rVV10 search for saddles and their ends in the DFT code, with the learned potential PET-MAD choosing the steps (163 atoms): 871 s on 16 vCPUs (AMD EPYC).", "r²SCAN+rVV10 relaxation of a molecule in the DFT code, with the learned potential PET-MAD choosing the steps (33 atoms): 86 s on 16 vCPUs (Intel Xeon).", "r²SCAN+rVV10 single point of a molecule in the DFT code, with a search for lower electronic states (33 atoms): 28 s on 16 vCPUs (AMD EPYC).", "rev-vdW-DF2 single point of a molecule in the DFT code, with a search for lower electronic states (33 atoms): 19 s on 16 vCPUs (AMD EPYC).", "optB88-vdW single point of a molecule in the DFT code, with a search for lower electronic states (33 atoms): 29 s on 16 vCPUs (AMD EPYC).", "HSE06-D3(BJ) single point of a molecule in the DFT code, with a search for lower electronic states (33 atoms): 121 s on 16 vCPUs (Intel Xeon).", "ωB97M-V single point of a molecule in the DFT code, with a search for lower electronic states (33 atoms): 82 s on 16 vCPUs (AMD EPYC).", "rev-vdW-DF2 single point, with a search for lower electronic states, 2 runs (130 to 163 atoms): 70 to 87 s each on 16 vCPUs (AMD EPYC, Intel Xeon).", "optB88-vdW single point, with a search for lower electronic states, 2 runs (130 to 163 atoms): 88 to 110 s each on 16 vCPUs (Intel Xeon).", "HSE06-D3(BJ) single point, with a search for lower electronic states, 2 runs (130 to 163 atoms): 305 to 318 s each on 16 vCPUs (AMD EPYC, Intel Xeon).", "ωB97M-V single point, with a search for lower electronic states, 2 runs (130 to 163 atoms): 1,131 to 2,076 s each on 16 vCPUs (Intel Xeon).", "r²SCAN+rVV10 force constants by finite differences in the DFT code, 5 runs (33 to 163 atoms): 375 to 6,635 s each on 16 vCPUs (Intel Xeon)."]}